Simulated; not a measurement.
{"formula": "CsBiSe2", "space_group": "R-3m", "property": "spin–orbit splittings at the band edges", "method": {"name": "r²SCAN with spin–orbit coupling", "program": "dft", "known_error": "In our tests on 11 semiconductors with no atom heavier than tellurium, r²SCAN's split-off energies were typically 5% under the measured ones (in Carrier and Wei, arXiv:cond-mat/0403409), while its gaps are usually too narrow, and its spin splittings have had only one test against measurement (Sakano et al., arXiv:1205.3005)."}, "notes": ["The bands, and so the gap, were made self-consistent with spin–orbit coupling, with no atom moved.", "The crystal has an inversion, which with time reversal keeps every level twofold, so no band's spins are split.", "Coordinates of k are in the reciprocal axes of the conventional cell.", "The remaining notes are on the crystal's structure and ground state.", "Without spin–orbit coupling, the gap in r²SCAN+rVV10 of a compound of Pb, Bi or Po can be far wider than the real one, as it is in PbTe and Bi₂Te₃.", "With spin–orbit coupling a gap in r²SCAN+rVV10 is usually too narrow, so it needn't be nearer the real one than the gap without."], "caution": "The crystal's structure or ground state is in some doubt; see the notes after the results.", "values": {"r²SCAN_gap_without_the_coupling_eV": 1.41, "r²SCAN_gap_with_the_coupling_eV": 0.91, "valence_top_at": "near k = (0, 0.18, 0.53)", "conduction_bottom_at": "zone-boundary point k = (0, 0, 1.5)", "valence_spin_splitting_meV": 0, "valence_spin_splitting_coefficient_α_eV_Å": 0, "conduction_spin_splitting_meV": 0, "conduction_spin_splitting_coefficient_α_eV_Å": 0}, "structure": {"cell": {"a": 4.303, "c": 25.093}, "sites": [["Cs", "3a", 0, 0, 0], ["Bi", "3b", 0, 0, 0.5], ["Se", "6c", 0, 0, 0.2315]], "relaxed_in": "r²SCAN+rVV10", "starting_structure": "a calculated one from the Alexandria database"}, "ground_state": {"method": "r²SCAN+rVV10", "program": "dft", "energy_above_hull_meV_per_atom": 0, "magnetic_order": "none"}, "notes_on_the_results": {"notes": ["Without the coupling, neither edge is a threefold level that lies clear of the other bands, so no split-off energy is given.", "The remaining notes are on the crystal's structure and ground state.", "Learned potentials relaxed some other structures of this formula and put them higher, and DFT didn't calculate them, so one may still be lower."]}, "run_times": {"this_property": ["r²SCAN single point, 2 runs (4 atoms): 5 s (81 k-points) and 9 s (338 k-points) on 4 vCPUs.", "r²SCAN single point with band energies, 3 runs (4 atoms, 81 k-points): from 5 s (bands at 22 k-points) to 6 s (bands at 11 k-points) on 4 vCPUs, summing to 17 s.", "r²SCAN+SOC single point with band energies (4 atoms, 81 k-points, with a search for the band edges over many further k-points): 6 s on 16 vCPUs (Intel Xeon).", "Together these used 3.7 vCPU-minutes."]}}